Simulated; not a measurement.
{"formula": "Ag2CdP2S6", "space_group": "C2/c", "property": "effective masses", "method": {"name": "r²SCAN+rVV10 without spin–orbit coupling or phonons, as the bare bands' conductivity masses, averaged over each edge's carriers at 300 K", "program": "The DFT code and BoltzTraP2 26.3.1", "known_error": "In our tests against HSE06 with spin–orbit coupling, r²SCAN's mean masses were 8% off for the electrons of 12 semiconductors and 13% off for the holes of nine, which were mostly too light."}, "notes": ["The layers lie in the ab plane.", "A carrier's mass is the harmonic mean over directions.", "The distance to the next band is the least at one k-point, among the states within 0.1 eV of the edge.", "The remaining notes are on the crystal's structure and ground state.", "r²SCAN+rVV10 puts Cu's and Ag's filled d levels too high, so such a compound's gap is typically 0.6 to 1.1 eV too narrow, and can close."], "values": {"electron_mass_mₑ": 0.3, "electron_masses_by_direction_mₑ": {"at 3° from the normal to the ab plane": 1.6, "across that direction": 0.21}, "electron_mass_within_layers_mₑ": 0.21, "electron_density_of_states_mass_mₑ": 0.41, "effective_density_of_conduction_states_at_300_K_per_cm3": 6.6e+18, "conduction_bottom_at": "Γ", "distance_to_the_next_conduction_band_eV": 0.08, "hole_mass_mₑ": 1.6, "hole_masses_by_direction_mₑ": {"along b": 0.97, "at 2° from a": 1.6, "at 2° from the normal to the ab plane": 4.5}, "hole_mass_within_layers_mₑ": 1.2, "hole_density_of_states_mass_mₑ": 2.3, "effective_density_of_valence_states_at_300_K_per_cm3": 8.7e+19, "valence_top_at": "Γ", "distance_to_the_next_valence_band_eV": 0.0}, "structure": {"cell": {"a": 6.409, "b": 11.092, "c": 13.393, "beta": 98.34}, "sites": [["Ag", "8f", 0.0422, 0.0831, 0.3644], ["Cd", "4e", 0, 0.4209, 0.25], ["P", "8f", 0.0309, 0.2492, 0.8357], ["S", "8f", 0.068, 0.4106, 0.6161], ["S", "8f", 0.1373, 0.1108, 0.6152], ["S", "8f", 0.1539, 0.2729, 0.122]], "relaxed_in": "r²SCAN+rVV10", "starting_structure": "a calculated one from the Materials Cloud three-dimensional crystals database, as copied in the data set Massive Atomic Diversity"}, "ground_state": {"method": "r²SCAN+rVV10", "program": "dft", "energy_above_hull_meV_per_atom": 0, "magnetic_order": "none"}, "run_times": {"this_property": ["r²SCAN+rVV10 single point with band energies, 6 runs (22 atoms, 24 k-points): from 17 s (bands at 44 k-points) to 64 s (bands at 320 k-points) on 16 vCPUs (AMD EPYC), summing to 3.9 min.", "BoltzTraP2, band interpolation and Boltzmann transport (22 atoms, 9 bands, 827 irreducible k-points): 38 s on 4 vCPUs (AMD EPYC).", "Together these used 65 vCPU-minutes."]}}